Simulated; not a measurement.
{"formula": "BiHgN", "space_group": "P-1", "property": "plasma frequency and Fermi velocity", "method": {"name": "r²SCAN+rVV10", "program": "The DFT code and BoltzTraP2 26.3.1", "known_error": "In our tests on 28 metals, its plasma frequencies missed the measured ones by 13% in the median and were mostly too high, most of all in the magnets Fe and FeSn, at 1.7 and 2.6 times the measured."}, "notes": ["BoltzTraP2 interpolated the bands from 14690 irreducible k-points. The sums over the Fermi surface are at 300 K, without spin–orbit coupling. The plasma frequency is Drude's, unscreened. All electrons are taken to have one mean free path λ, which isn't calculated. Correlations that make electrons heavier are left out."], "caution": "Some of these results are doubtful; see the notes after them.", "values": {"plasma_frequency_eV": 4.81, "rms_fermi_velocity_1e5_m_per_s": 12.3, "resistivity_times_mean_free_path_1e-16_ohm_m2": 27.8, "lowest_plasma_frequency_eV": null, "highest_plasma_frequency_eV": 6.18, "resistivity_times_mean_free_path_along_best_axis_1e-16_ohm_m2": 17.6, "resistivity_times_mean_free_path_along_worst_axis_1e-16_ohm_m2": null}, "structure": {"cell": {"a": 3.345, "b": 9.539, "c": 11.54, "alpha": 80.81, "beta": 92.31, "gamma": 84.49}, "sites": [["Bi", "2i", -0.2078, 0.3354, 0.2781], ["Bi", "2i", 0.3312, 0.3454, 0.7722], ["Hg", "2i", 0.1153, 0.3407, 0.5223], ["Hg", "2i", 0.247, 0.3544, 0.035], ["N", "2i", 0.0224, 0.9971, 0.0477], ["N", "2i", 0.4781, 0.0031, 0.4523]], "relaxed_in": "r²SCAN+rVV10", "starting_structure": "a calculated one from the Alexandria database"}, "ground_state": {"method": "r²SCAN+rVV10", "program": "dft", "energy_above_hull_meV_per_atom": 128, "magnetic_order": "none"}, "notes_on_the_results": {"notes": ["The plasma frequency is 6.18 eV at 16° from c, 5.58 at 14° from a and 0.37 normal to the ac plane, with a root mean square of 4.81.", "The resistivity times λ is 17.6 × 10⁻¹⁶ Ω m² at 32° from the normal to the ab plane, 19.7 at 31° from a and 4600 normal to the ac plane, with a harmonic mean of 27.8. A product of over 999 isn't given as a value, since it is only rough, and the k-mesh's noise can make it far too low.", "The figures for the poorest direction aren't settled, since a plasma frequency differs by 0.14 eV between the two densest k-meshes that were used.", "The remaining notes are on the crystal's structure and ground state.", "The crystal's relaxation moved far from the starting structure.", "Spin–orbit coupling takes the ground state's density of states at the Fermi level from 0.17 to 0.26 per eV per atom."]}, "run_times": {"this_property": ["r²SCAN+rVV10 single point with band energies, 18 runs (12 atoms, 144 k-points): from 18 s (bands at 114 k-points) to 2.2 min (bands at 2,448 k-points) on 16 vCPUs (AMD EPYC), summing to 21 min.", "BoltzTraP2, band interpolation and Boltzmann transport, 4 runs (12 atoms): from 4 s (4 bands, 114 irreducible k-points) to 34 s (5 bands, 2,466 irreducible k-points) on 4 vCPUs (AMD EPYC), summing to 51 s.", "BoltzTraP2, band interpolation and Boltzmann transport, 2 runs (12 atoms, 5 bands): 78 s (6,554 irreducible k-points) and 9.2 min (14,690 irreducible k-points) on 32 vCPUs.", "Together these used 11 vCPU-hours."]}}